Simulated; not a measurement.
{"formula": "CaLa2Al", "space_group": "P4/mmm", "property": "Bader charges", "method": {"name": "r²SCAN, with Bader's analysis of the density", "program": "our DFT code", "known_error": "In our tests on over 100 crystals, our DFT code's and VASP's mean charges of an element differed by 0.01 e in the median, and by about 0.3 e at most, in perchlorates, where our DFT code's match a calculation with all the electrons."}, "notes": ["A Bader charge is not an oxidation state: in a salt it's usually smaller, and in an alloy it also counts how the atoms share the space.", "Our own script averages the atoms' charges, and gives any maximum of the density on a bond between two like atoms of a non-metal or metalloid to those atoms.", "Electrons between the atoms, as in an electride, count as an atom's unless the density has a maximum there."], "caution": "The crystal's structure or ground state is in some doubt; see the notes after the results.", "values": {"mean_charges_e": {"Ca": 0.64, "La": 0.39, "Al": -1.42}, "mean_basin_volumes_Å3": {"Ca": 29.7, "La": 38.8, "Al": 33.1}}, "structure": {"cell": {"a": 3.707, "c": 10.219}, "sites": [["Ca", "1a", 0, 0, 0], ["La", "2h", 0.5, 0.5, 0.3112], ["Al", "1b", 0, 0, 0.5]], "relaxed_in": "r²SCAN", "starting_structure": "a calculated one from the Alexandria database"}, "ground_state": {"method": "r²SCAN", "program": "our DFT code", "energy_above_hull_meV_per_atom": 93, "magnetic_order": "antiferromagnetic", "kind_of_order_is_decided_in_this_method": false}, "notes_on_the_results": {"notes": ["The remaining notes are on the crystal's structure and ground state.", "The magnetic order is undecided, since the lowest states are too close to rank with confidence. DFT often gives a metal weak moments that the real one lacks, so this one's may not be real.", "In its magnetic order, a distortion strains the crystal by up to 0.3%, which is averaged out in the structure that is given."]}, "run_times": {"this_property": ["Our DFT code, r²SCAN single point with Bader charges, 2 runs (8 atoms, 784 k-points, spin-polarised): 39 to 44 s each on 16 vCPUs (AMD EPYC)."]}}